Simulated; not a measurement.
{"formula": "Co5SiB2", "space_group": "I4/mcm", "property": "optical response and colour of a metal", "method": {"name": "r²SCAN", "program": "dft", "known_error": "In our tests on 21 metals, its reflectance near 633 nm missed the measured one by 4 percentage points in the median, but by 19 to 28 in copper, TiN and AuAl₂, and in an earlier test by 38 in VN."}, "notes": ["The spectrum is that of independent particles, without local fields or spin–orbit coupling. The free electrons' damping isn't calculated, but taken as 0.1 eV. The transitions between bands are smeared by 0.1 eV, and their lifetimes, which would smooth peaks and dips, are left out.", "A reflectance is a flat surface's at normal incidence, and the colour is that of its mirror reflection in daylight. They and ε are means over polarisations. The film is free-standing and has that mean ε, and the sunlight is AM1.5G. The sphere is far smaller than the wavelength, and a value for a range is a mean over photon energy.", "These are the figures of the magnetic order that is given, and can change much with that order. The plasma energy and colour can be far off if the moments are false.", "The lowest plasmon is taken as the first energy at which ε₁ rises through zero with an ε₂ under 2, or under 5 if that zero is sharp. The strongest peak of energy loss can lie far higher. Over 8 eV ε₁ often grazes zero, so the plasmon can be many eV wide, and another zero could have counted. Its energy hasn't been tested against measurement.", "The remaining notes are on the crystal's structure and ground state.", "r²SCAN puts the magnetic metals Cr, Fe and Co too low in energy beside many of their compounds, so one that has been made can seem unstable, most of all where that element is among its competing phases.", "r²SCAN can give a metal moments that are too large, or that the real one lacks, and can choose the wrong order."], "caution": "The crystal's structure or ground state is in some doubt; see the notes after the results.", "structure": {"cell": {"a": 5.504, "c": 9.757}, "sites": [["Co", "4c", 0, 0, 0], ["Co", "16l", 0.1624, 0.6624, 0.137], ["Si", "4a", 0, 0, 0.25], ["B", "8h", 0.3727, 0.8727, 0]], "relaxed_in": "r²SCAN", "starting_structure": "a calculated one, made by putting other elements into a structure from the Materials Project or the Crystallography Open Database and relaxing it with the learned potential PET-OMat"}, "values": {"unscreened_plasma_energy_of_free_electrons_eV": 3.54, "least_unscreened_plasma_energy_over_polarisations_eV": 3.38, "polarisation_of_plasmon_and_onset": "none, as they are those of the mean ε", "lowest_plasmon_eV": 23.45, "interband_onset_eV": null, "reflectance_percent": {"450 nm": 50, "550 nm": 53, "633 nm": 54, "650 nm": 55}, "permittivity_at_633_nm": {"ε1": 0.67, "ε2": 21}, "interband_ε2": {"0.5 eV": 50, "0.75 eV": 46, "1 eV": 41, "1.25 eV": 26, "1.5 eV": 23, "2 eV": 21, "3 eV": 12, "5 eV": 8.2}, "colour_CIELAB": {"L*": 78, "a*": 0, "b*": 3, "C*": 3}, "sunlight_absorbed_by_an_opaque_piece_percent": 44, "daylight_through_a_10_nm_film_percent": 23, "width_of_hyperbolic_range_eV": 0.0, "absorption_of_a_small_sphere_in_water_um2_per_um3": {"400 to 700 nm": 16, "700 to 1350 nm": 5.2}, "mean_interband_ε2_from_800_to_2500_nm": 37}, "ground_state": {"method": "r²SCAN", "program": "dft", "energy_above_hull_meV_per_atom": 17, "magnetic_order": "ferromagnetic", "kind_of_order_is_decided_in_this_method": false}, "notes_on_the_results": {"notes": ["The free electrons' plasma energy is 3.54 eV (3.6 across c and 3.4 along c). The mean ε₁ first rises through zero at 0.56 eV, but with an ε₂ of 59 that is too damped to count as a plasmon. The lowest zero that is sharp, or has little loss, is the plasmon at 23.45 eV.", "Up to 8 eV, the mean ε₂ of the transitions between bands has a local peak of 51 at 0.6 eV. It is already over 1 at 0.3 eV, the lowest energy that is looked at, so no onset is given. A clear window, in which it stays under 1 just above the plasmon, is looked for only where the plasmon lies under 5 eV.", "At 633 nm, by axis, ε is −0.47 + 20i across c and 3.0 + 23i along c.", "The absorption of a small sphere of it in water has no strong, clear peak between 0.5 and 5 eV, but rises to 45 μm² per μm³ by 5 eV. The sphere's plasmon needs ε₁ near −3.5 and a small ε₂.", "From 7.10 eV to 7.95 eV, ε₁ is negative for one polarisation and positive for another, and that is the widest of several such stretches. But to count as hyperbolic it has to be larger in size than ε₂ in both, and no such range is 0.05 eV wide. Within that stretch it comes nearest at 7.40 eV, where ε is −0.40 + 7.4i across c and 0.95 + 8.1i along c.", "The remaining notes are on the crystal's structure and ground state.", "The magnetic order is undecided, since the lowest states are too close to rank with confidence."]}, "run_times": {"this_property": ["r²SCAN single point with independent-particle optics (16 atoms, 600 k-points, 102 empty bands, spin-polarised): 12 min on 16 vCPUs (AMD EPYC)."]}}